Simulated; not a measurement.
{"material": "amorphous SiO₂/largely crystalline HfO₂ with an oxide layer of 50% La and 50% Pa", "family": "dipole layers between amorphous silica and largely crystalline hafnia", "design": {"dopant": "La", "codopant": "Pa", "share": 50}, "added_cations_1e14_per_cm2": {"La": 3.63, "Pa": 3.63}, "method": "Learned potentials made this structure. NEP89 quenched the two films, and PET-MAD relaxed them, and then, with every mass set to 25 u, melted the middle of the stack at 5000 K, held it at 3200 K for 4.5 ps, cooled it to 1400 K in 9 ps and then to 100 K, and relaxed it. r²SCAN at 500 eV (PAW, Γ point, dipole correction) then relaxed it for up to 12 steps, towards 0.12 eV/Å. Atoms tagged 0 stayed where the potentials put them, and those tagged 2 moved as one body. The undoped stacks' and crystalline oxides' values were calculated beforehand in the DFT code, with the same PAW files. A threshold shift is the vacuum step of a blank, which is the same stack with a layer of HfO₂, less this stack's.", "check_against_measurements": "This method missed its check: for six elements, differences between mean shifts were 0.32 V off, where 0.25 was allowed and predicting no change gives 0.44. That supports a large change's direction, and not its size. The other quantities are unchecked. No measured shift was compared for Pa.", "limits": "There is no silicon channel, gate metal or fixed charge, and the layer was put at the interface by hand. The potentials have no explicit long-range electrostatics. PET-MAD's energies favour large dipoles more than r²SCAN's do, so it probably exaggerates differences between layers. The slab's free faces can set its gap. The melt's height is fixed by an assumed volume for each oxide, which the added thickness mostly repeats.", "note": "This is one small glass. Its step scatters from glass to glass by 0.6 to 1.2 V, depending on the layer, so only the mean of many is a prediction. A state's shares are as the DFT code divides it among the atoms, and another division would give other shares.", "zero_of_the_shifts": "The blank only adds HfO₂ to HfO₂, which should shift nothing, yet its vacuum step lies 0.26 ± 0.05 V from that of the stack with no layer, for an unknown cause. So the zero of these shifts is unsure by about that much, and those from the blank were mostly more negative than the measured ones.", "threshold_shift_of_all_cells_V": {"mean": -0.387, "standard_error": 0.07, "cells": 128, "mean_from_the_stack_with_no_layer": -0.122}, "r2SCAN": {"vacuum_step_hafnia_less_silica_eV": -0.743, "slab_gap_eV": 2.86, "highest_filled_state_shares": {"O": 0.95, "Si": 0.0, "Hf": 0.05, "La": 0.0, "Pa": 0.0}, "lowest_empty_state_shares": {"O": 0.12, "Si": 0.0, "Hf": 0.0, "La": 0.02, "Pa": 0.85}, "threshold_shift_V": -0.777, "largest_force_left_eV_per_angstrom": 0.092, "dopants": {"La": {"effective_coordination_number": 5.74, "oxygen_bond_angstrom": 2.491, "share_of_its_oxygens_on_Si": 0.64, "share_of_its_oxygens_on_Hf": 0.32}, "Pa": {"effective_coordination_number": 6.03, "oxygen_bond_angstrom": 2.201, "share_of_its_oxygens_on_Si": 0.33, "share_of_its_oxygens_on_Hf": 0.58}}, "Si_O_Si_bridges": 41, "oxygens_on_one_Si": 14, "O_O_bonds": 0}, "structure_from_the_learned_potentials": {"cell_angstrom": [10.5, 10.5, 30.0], "elements": "O Si O Si O O O Si O O Si Si O O Si Si O Si O Si O O O O O O Si O O Si Si O Si O O O O O O O O O Si O Si Si Si Si O O O O O O O O Si Si O O O O Si Si O O Si O O O O Si O O Hf O Hf O O O O O O O Hf Hf O Hf O O O O O O O O O O O Hf O Hf O O O Hf Hf O Hf O Hf O O O O Hf O O O O O Hf Hf Hf O Hf O Hf O O O O O Hf Hf O Hf Hf Hf O Hf O Hf O La O O O Pa Pa O La O O O O O O O O La Pa La O O Pa O O", "tags": "100110101110011100010110001110011100100000011001011110001000101100111110121121111111111222122111222222212111222122212121222111112221211222211122111111111111111111111111", "positions_angstrom": [[6.404, 1.246, 12.685], [8.084, 5.656, 6.768], [2.458, 1.23, 7.965], [1.177, 1.042, 12.233], [4.213, 6.127, 10.061], [4.621, 7.228, 5.674], [2.649, 3.022, 9.978], [8.967, 0.831, 7.353], [2.936, 4.875, 11.948], [5.702, 8.434, 10.708], [2.896, 3.284, 11.541], [7.81, 8.662, 6.97], [7.625, 8.585, 8.603], [8.25, 6.915, 10.612], [3.349, 6.354, 11.401], [6.647, 9.302, 9.717], [8.011, 5.58, 8.397], [2.859, 3.557, 5.936], [8.404, 7.239, 6.442], [5.707, 8.181, 12.308], [5.014, 1.647, 7.411], [9.966, 6.236, 15.263], [8.359, 2.278, 11.407], [6.356, 9.006, 6.338], [0.539, 3.223, 8.133], [4.599, 8.04, 8.137], [7.014, 1.394, 11.204], [9.263, 4.589, 10.652], [5.098, 9.176, 13.418], [5.016, 5.669, 6.088], [3.93, 6.607, 8.563], [7.43, 10.404, 10.646], [1.27, 7.383, 9.422], [0.183, 0.78, 13.486], [9.648, 1.973, 6.404], [4.716, 5.544, 7.666], [0.608, 0.66, 10.787], [10.43, 6.488, 9.121], [6.643, 5.344, 6.004], [5.637, 10.237, 8.927], [2.336, 6.854, 8.321], [2.965, 3.714, 7.547], [6.07, 1.26, 8.558], [7.113, 4.448, 12.382], [2.757, 5.588, 16.677], [10.417, 3.417, 6.614], [4.815, 8.59, 6.608], [8.713, 7.946, 11.754], [9.85, 0.458, 8.647], [9.534, 9.11, 10.93], [0.498, 8.517, 14.834], [1.501, 2.686, 12.194], [2.02, 7.178, 10.905], [3.967, 4.629, 5.341], [7.546, 1.38, 7.911], [0.984, 8.976, 9.213], [0.226, 7.117, 14.045], [3.644, 0.997, 6.823], [3.87, 9.921, 6.392], [9.304, 4.615, 6.384], [4.168, 2.74, 12.351], [1.226, 3.705, 5.632], [9.006, 5.853, 9.662], [8.539, 3.842, 11.928], [8.76, 9.914, 6.565], [3.258, 1.998, 5.576], [10.413, 10.03, 9.873], [1.666, 4.384, 16.659], [6.091, 2.039, 9.993], [9.443, 3.659, 13.285], [2.62, 0.31, 12.367], [2.073, 2.758, 8.499], [6.7, 10.461, 18.958], [3.231, 9.152, 22.838], [8.441, 9.436, 18.212], [9.186, 4.639, 17.492], [1.479, 8.038, 23.123], [1.416, 2.561, 21.135], [4.679, 0.168, 20.343], [4.811, 5.381, 20.414], [10.003, 7.759, 18.761], [8.416, 2.426, 20.958], [1.532, 0.227, 20.109], [1.997, 1.01, 17.292], [5.084, 9.011, 19.254], [3.009, 1.412, 20.537], [5.077, 2.593, 20.906], [10.23, 0.124, 24.226], [8.478, 4.222, 24.652], [4.977, 4.222, 24.659], [4.547, 6.909, 12.458], [8.481, 1.416, 24.601], [1.482, 9.476, 24.65], [1.378, 5.62, 19.854], [9.081, 10.384, 19.822], [6.83, 5.144, 18.612], [10.229, 9.152, 22.837], [8.478, 9.474, 24.652], [4.979, 6.665, 24.602], [3.231, 5.372, 24.228], [10.226, 1.375, 22.641], [3.231, 0.121, 24.229], [1.476, 6.666, 24.595], [10.179, 2.539, 18.97], [1.475, 1.418, 24.598], [10.363, 1.201, 20.56], [1.242, 2.749, 17.753], [5.724, 1.267, 15.158], [6.73, 0.122, 24.228], [3.232, 3.902, 22.837], [8.478, 2.786, 23.126], [8.449, 7.757, 21.059], [6.725, 3.903, 22.838], [3.231, 1.375, 22.646], [4.98, 9.473, 24.655], [5.994, 0.945, 17.17], [6.724, 6.626, 22.646], [1.48, 7.84, 21.074], [6.727, 9.154, 22.836], [4.96, 2.725, 17.259], [10.229, 6.624, 22.642], [8.478, 8.037, 23.126], [6.728, 5.371, 24.23], [0.063, 7.736, 16.797], [8.702, 5.312, 20.414], [10.324, 6.771, 20.471], [1.472, 6.221, 13.653], [3.019, 6.646, 20.346], [1.482, 4.224, 24.652], [3.23, 6.625, 22.644], [4.983, 1.416, 24.604], [2.007, 7.041, 16.687], [8.481, 6.663, 24.596], [8.487, 3.787, 19.197], [6.628, 1.293, 20.521], [10.23, 3.9, 22.837], [4.979, 8.035, 23.127], [1.481, 2.786, 23.124], [10.23, 5.372, 24.225], [6.25, 6.506, 15.234], [6.894, 6.62, 20.442], [5.19, 7.861, 20.979], [4.978, 2.785, 23.129], [6.728, 1.377, 22.644], [4.268, 8.031, 15.633], [6.84, 7.942, 18.896], [4.996, 9.686, 17.204], [6.894, 2.486, 18.882], [1.176, 0.362, 15.514], [7.816, 5.728, 16.347], [0.08, 2.25, 15.938], [1.04, 4.03, 14.28], [8.45, 7.753, 16.758], [10.307, 9.711, 17.036], [3.675, 5.521, 15.342], [2.617, 1.939, 14.639], [9.742, 7.316, 12.79], [3.71, 5.507, 17.974], [3.067, 9.869, 15.058], [7.871, 0.451, 16.696], [8.207, 1.882, 14.589], [4.901, 3.936, 18.894], [5.433, 4.606, 13.869], [7.319, 8.126, 12.621], [7.242, 3.886, 15.345], [4.232, 0.803, 13.705], [3.443, 7.976, 18.963], [2.908, 2.822, 19.029]]}, "structure_after_r2SCAN": {"cell_angstrom": [10.5, 10.5, 30.0], "elements": "O Si O Si O O O Si O O Si Si O O Si Si O Si O Si O O O O O O Si O O Si Si O Si O O O O O O O O O Si O Si Si Si Si O O O O O O O O Si Si O O O O Si Si O O Si O O O O Si O O Hf O Hf O O O O O O O Hf Hf O Hf O O O O O O O O O O O Hf O Hf O O O Hf Hf O Hf O Hf O O O O Hf O O O O O Hf Hf Hf O Hf O Hf O O O O O Hf Hf O Hf Hf Hf O Hf O Hf O La O O O Pa Pa O La O O O O O O O O La Pa La O O Pa O O", "tags": "100110101110011100010110001110011100100000011001011110001000101100111110121121111111111222122111222222212111222122212121222111112221211222211122111111111111111111111111", "positions_angstrom": [[6.41, 1.218, 12.639], [8.084, 5.656, 6.768], [2.458, 1.23, 7.965], [1.178, 1.064, 12.224], [4.214, 6.127, 10.059], [4.621, 7.228, 5.674], [2.678, 3.025, 9.958], [8.967, 0.831, 7.353], [2.986, 4.86, 11.944], [5.72, 8.446, 10.708], [2.928, 3.282, 11.518], [7.81, 8.662, 6.97], [7.625, 8.585, 8.603], [8.259, 6.914, 10.614], [3.361, 6.354, 11.409], [6.656, 9.31, 9.709], [8.011, 5.58, 8.397], [2.859, 3.557, 5.936], [8.404, 7.239, 6.442], [5.728, 8.18, 12.304], [5.014, 1.647, 7.411], [10.058, 6.321, 15.207], [8.384, 2.273, 11.418], [6.356, 9.006, 6.338], [0.539, 3.223, 8.133], [4.599, 8.04, 8.137], [7.04, 1.401, 11.174], [9.272, 4.576, 10.602], [5.12, 9.183, 13.406], [5.016, 5.669, 6.088], [3.93, 6.607, 8.563], [7.456, 10.417, 10.61], [1.271, 7.382, 9.423], [0.159, 0.871, 13.473], [9.648, 1.973, 6.404], [4.716, 5.544, 7.666], [0.617, 0.671, 10.777], [10.43, 6.488, 9.121], [6.643, 5.344, 6.004], [5.637, 10.237, 8.927], [2.336, 6.854, 8.321], [2.965, 3.714, 7.547], [6.07, 1.26, 8.558], [7.122, 4.439, 12.324], [2.822, 5.675, 16.62], [10.417, 3.417, 6.614], [4.815, 8.59, 6.608], [8.735, 7.957, 11.738], [9.85, 0.458, 8.647], [9.533, 9.129, 10.915], [0.611, 8.595, 14.747], [1.528, 2.701, 12.163], [2.026, 7.168, 10.9], [3.967, 4.629, 5.341], [7.546, 1.38, 7.911], [0.984, 8.976, 9.213], [0.317, 7.186, 13.982], [3.644, 0.997, 6.823], [3.87, 9.921, 6.392], [9.304, 4.615, 6.384], [4.198, 2.701, 12.302], [1.226, 3.705, 5.632], [9.008, 5.862, 9.653], [8.556, 3.856, 11.888], [8.76, 9.914, 6.565], [3.258, 1.998, 5.576], [10.425, 10.039, 9.868], [1.763, 4.455, 16.589], [6.107, 2.056, 9.982], [9.492, 3.723, 13.222], [2.596, 0.297, 12.412], [2.073, 2.758, 8.499], [6.846, 10.645, 18.882], [3.367, 9.355, 22.745], [8.561, 9.584, 18.13], [9.337, 4.79, 17.411], [1.614, 8.241, 23.03], [1.542, 2.755, 21.033], [4.812, 0.383, 20.242], [4.992, 5.608, 20.298], [10.102, 7.928, 18.68], [8.545, 2.618, 20.866], [1.653, 0.426, 20.002], [2.11, 1.078, 17.218], [5.228, 9.213, 19.187], [3.124, 1.596, 20.452], [5.208, 2.804, 20.802], [10.365, 0.328, 24.133], [8.614, 4.425, 24.559], [5.113, 4.425, 24.567], [4.579, 6.907, 12.44], [8.616, 1.619, 24.508], [1.617, 9.679, 24.557], [1.518, 5.82, 19.774], [9.237, 10.568, 19.698], [6.984, 5.314, 18.485], [10.364, 9.355, 22.744], [8.613, 9.677, 24.559], [5.114, 6.868, 24.51], [3.366, 5.575, 24.135], [10.362, 1.578, 22.549], [3.367, 0.324, 24.136], [1.612, 6.869, 24.502], [10.306, 2.712, 18.896], [1.611, 1.621, 24.506], [10.487, 1.384, 20.482], [1.375, 2.821, 17.685], [5.788, 1.425, 15.091], [6.865, 0.326, 24.136], [3.367, 4.105, 22.744], [8.613, 2.99, 23.033], [8.574, 7.958, 20.964], [6.861, 4.106, 22.746], [3.366, 1.578, 22.553], [5.115, 9.676, 24.563], [6.113, 1.136, 17.092], [6.859, 6.829, 22.554], [1.63, 8.047, 20.965], [6.862, 9.357, 22.743], [5.062, 2.903, 17.183], [10.364, 6.827, 22.549], [8.613, 8.24, 23.033], [6.863, 5.574, 24.137], [0.137, 7.845, 16.724], [8.833, 5.504, 20.321], [10.469, 6.964, 20.394], [1.537, 6.267, 13.564], [3.16, 6.854, 20.234], [1.617, 4.427, 24.559], [3.366, 6.828, 22.552], [5.118, 1.619, 24.512], [2.069, 7.121, 16.629], [8.616, 6.866, 24.503], [8.627, 3.962, 19.121], [6.755, 1.487, 20.435], [10.366, 4.103, 22.744], [5.115, 8.238, 23.034], [1.616, 2.989, 23.032], [10.366, 5.575, 24.132], [6.306, 6.555, 15.218], [7.032, 6.804, 20.35], [5.312, 8.079, 20.891], [5.114, 2.988, 23.036], [6.863, 1.58, 22.552], [4.373, 8.132, 15.708], [6.964, 8.121, 18.808], [5.152, 9.866, 17.132], [7.01, 2.676, 18.798], [1.261, 0.424, 15.468], [7.927, 5.832, 16.287], [0.21, 2.313, 15.899], [1.083, 4.082, 14.235], [8.553, 7.872, 16.671], [10.396, 9.83, 16.927], [3.733, 5.608, 15.288], [2.689, 1.982, 14.574], [9.789, 7.359, 12.759], [3.774, 5.625, 17.923], [3.177, 9.972, 15.062], [7.977, 0.612, 16.581], [8.257, 1.91, 14.483], [5.036, 4.107, 18.827], [5.489, 4.646, 13.89], [7.345, 8.145, 12.61], [7.356, 3.997, 15.278], [4.292, 0.841, 13.653], [3.622, 8.142, 18.807], [3.051, 2.959, 18.926]]}, "run_times": ["melt and quench of 2 cells with the learned potential PET-MAD, 64 runs (168 atoms): 1,933 to 6,230 s each on 4 vCPUs (AMD EPYC, Intel Xeon).", "r²SCAN relaxation, 128 runs (168 atoms): 371 to 2,107 s each on 16 vCPUs (AMD EPYC, Intel Xeon).", "HSE06 single point, 4 runs (168 atoms): 621 to 896 s each on 16 vCPUs (AMD EPYC, Intel Xeon)."]}